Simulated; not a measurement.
{"formula": "Ti6ZnSb", "space_group": "Pm-3", "property": "electric field gradients and quadrupole couplings", "method": {"name": "r²SCAN", "program": "dft", "known_error": "In our tests on 74 crystals, none a known magnet or with a U, 83 quadrupole couplings lay typically 10% from the measured ones, but small ones can be far off, and in four salts with nearly degenerate d orbitals Fe's Mössbauer splittings were mostly 1.6 to 3 times too large."}, "notes": ["The gradients are for atoms at rest. Vzz is the tensor's principal value of largest size. A coupling is the size of eQVzz/h, for the isotope's tabulated quadrupole moment Q (Stone, IAEA, INDC(NDS)-0833, 2021).", "Spin–orbit coupling is left out, which can move the gradients at and beside Sb. In our tests it moved some heavy elements' by next to nothing, and Bi's in Bi₂Se₃ by over half.", "The remaining notes are on the crystal's structure and ground state.", "r²SCAN can give a metal moments that are too large, or that the real one lacks, and can choose the wrong order."], "caution": "Some of these results are doubtful; see the notes after them.", "structure": {"cell": {"a": 5.142}, "sites": [["Ti", "6f", 0.2434, 0, 0.5], ["Zn", "1a", 0, 0, 0], ["Sb", "1b", 0.5, 0.5, 0.5]], "relaxed_in": "r²SCAN", "starting_structure": "a calculated one from the Open Quantum Materials Database"}, "values": {"sites": {"Ti": {"Vzz_1e21_V_per_m2": 3.3, "asymmetry": 0.9, "Vzz_axis": "along ⟨100⟩", "isotope": "49Ti", "quadrupole_coupling_size_MHz": 19.7, "highest_NQR_line_MHz": 3.86}, "Zn": {"Vzz_1e21_V_per_m2": -0.29, "asymmetry": 0.2, "isotope": "67Zn", "quadrupole_coupling_size_MHz": 0.865, "highest_NQR_line_MHz": 0.257}, "Sb": {"Vzz_1e21_V_per_m2": -0.53, "asymmetry": 0.8, "isotope": "121Sb", "quadrupole_coupling_size_MHz": 6.92, "highest_NQR_line_MHz": 1.89}}}, "ground_state": {"method": "r²SCAN", "program": "dft", "energy_above_hull_meV_per_atom": 26, "magnetic_order": "ferrimagnetic", "kind_of_order_is_decided_in_this_method": false}, "notes_on_the_results": {"notes": ["At Zn and Sb, a coarser mesh of k-points may change the gradient by up to a quarter, or by 0.04 × 10²¹ V/m² where it is small.", "The gradients are those of the magnetic state, whose order, uneven filling of the orbitals or slight distortion can give a site a gradient or an asymmetry that the structure's symmetry forbids. Where it makes a site's atoms differ, the largest is given. Vzz runs from −2.96 to +3.30 at Ti. An NQR line leaves out the hyperfine field of that order, which would split it.", "Where the asymmetry is near 1, Vzz's sign and axis say little.", "The remaining notes are on the crystal's structure and ground state.", "The magnetic order is undecided.", "In its magnetic order, a distortion strains the crystal by up to 0.4% and shifts atoms by up to 0.01 Å, which is averaged out in the structure that is given.", "The search for the ground state also went on from the structure and moments of another calculation of this crystal, which had ended lower than its usual starts, and whose times aren't counted here. That calculation began from the same starting structure."]}, "run_times": {"this_property": ["r²SCAN single point with electric field gradients, 2 runs (16 atoms, spin-polarised): 8.3 min (320 k-points) and 15 min (700 k-points) on 4 vCPUs (Intel Xeon)."]}}